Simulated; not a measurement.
{"series": "Cl on the dangling bonds in a stack of Al₂O₃ on Si(001)", "what_changes": "the site", "about": "These values are gathered from the members' own records, and the series may have further members that aren't given here. A pair of members is compared in the methods that have both. The methods disagree on it if two put it in opposite orders, each by more than any stated margin, and it's otherwise too close to tell if one is within that margin. Signs are counted likewise. A percentage is null where the mean size is within the margin. Agreement between methods doesn't show that they're right.", "quantities": [{"quantity": "the binding energy against the free atoms or radicals, in eV, with the Fermi level at mid-gap in Si", "methods_and_checks": ["Plane-wave PAW DFT, with waves that fade out about a cutoff of 510 eV and end at 561, the one k-point (¼, ¼, ¼) and 0.01 eV of Gaussian smearing. The meta-GGA r²SCAN and the screened hybrid HSE06 each relaxed all the atoms, at a fixed lattice. The learned potential PET-MAD proposed the forms. Each defect is in its lowest held charge, and a group such as OH is whole unless a note says otherwise. A layer's band edges are calculated apart, in the same functional on a k-mesh, and lined up by the potential at its inner atoms. They are the bulk material's, and lack a thin layer's confinement, though a monolayer's are those of the lone sheet. A crystal's have r²SCAN's shift from spin–orbit coupling, which nothing else has, and a glass's lie in the tails of its bands. Against 10 measured activation energies of H₂'s reaction with dangling bonds and of the H's loss, with zero-point terms, HSE06 was 0.35 eV off on average (16% of their size). That missed our marks, but beat predicting no change between like cases. The others' mean misses were: HISS 0.36 eV (17%), r²SCAN 0.39 eV (18%). At the Si and Ge of a channel, its barriers counted from H₂ in the gas were on average 0.33 eV too low (21%), and its energies to free an H atom 0.48 eV too high (18%). Some of the measured barriers count from H₂ dissolved in the oxide, which could move that first error by 0.1 eV (6%) either way. Those are all in Si, SiGe, SiC or SiO₂, and no other material's, passivant's or step's energy was checked. r²SCAN's anharmonic X–H stretches were on average 2.6% from 12 measured ones, some of them on free surfaces. That failed our check, as it did no better between like cases than predicting no change. Against 10 measured levels of dangling bonds at Si and SiC under SiO₂, HSE06 was 0.58 eV off on average (28% of the gap). That failed our check, as it did no better between like cases than predicting no change. On Si its +1/0 levels were on average 0.31 eV too low (28%), and its 0/−1 levels 0.13 eV too high (12%). On SiC those of a C adatom over a second-layer C, which may not be the measured centre, were 2.01 eV too high (62%). Against 46 measured levels of main-group defects in bulk crystals, placed in the middle of such stacks' channels, HSE06 gave a value for 43, and was 0.13 eV off on average (7% of the gap). That missed our marks, but beat predicting no change between like cases. Against 24 measured levels of transition metals placed likewise, HSE06 was 0.18 eV off on average (13% of the gap). That passed our check. Against 9 measured levels in insulators, which are less surely assigned, HSE06 gave a value for 7, and was 0.54 eV off on average (8% of the insulator's calculated gap), mostly too low. That missed our marks, but beat predicting no change between like cases. Against 36 measured valence offsets at insulators, HSE06 was 0.73 eV off on average (36% of their size), mostly too low. That missed our marks, but beat predicting no change between like cases. HSE06's isotropic hyperfine couplings were a median of 22% from 9 measured ones. That missed our marks, but beat predicting no change between like cases. For Al₂O₃ on Si(001), the HSE06 barrier for holes from Si into amorphous Al₂O₃, as a mean over its interfaces, is 0.44 eV (14%) under the median of 4 laboratories' measurements, which span 0.8 eV. For Al₂O₃ on Si(001), the HSE06 barrier for electrons from the valence edge of Si into amorphous Al₂O₃, as a mean over its interfaces, is 0.74 eV (22%) under the median of 2 laboratories' measurements. On Al₂O₃ on Si(001): The disorder of so small a cell leaves a built-in field of about 0.7 V/nm in the film, in HSE06, which shifts its levels with depth."], "members": [{"member": "a dangling bond on Si, backed by three Si, at H108, 0.9 Å into the Si from interface 1, the upper (001) face of Si under Al₂O₃", "note": "The stack was built round an H atom at this site, so a larger passivant may have less room than one that was there as the insulator grew. In HSE06 the passivant isn't only a cap, as it also bonds to other atoms: in charge 0, Al127. Such a charge's energies aren't those of one bond. In HSE06's charge −2 the passivant has left the defect's own atoms, and bonds to Si104. With the passivant: In HSE06's charge −2 every held start rebonded, so that the defect left the site at which it was made, or spread into the glass. A level to a charge that stayed includes that rearrangement, which needn't be undone when the carrier returns.", "HSE06": 2.53, "HISS": 2.55, "r²SCAN": 2.63}, {"member": "a dangling bond on Si, backed by three Si, at H126, 0.6 Å into the Si from interface 2, the lower (001) face of Si under Al₂O₃", "note": "The stack was built round an H atom at this site, so a larger passivant may have less room than one that was there as the insulator grew.", "HSE06": 4.04, "HISS": 4.08, "r²SCAN": 4.2}, {"member": "a dangling bond on Si, backed by two Si and one O, at H114, 0.6 Å into the Si from interface 1, the upper (001) face of Si under Al₂O₃", "note": "At mid-gap HSE06 has the charge +1 when bare, and 0 with the passivant. The stack was built round an H atom at this site, so a larger passivant may have less room than one that was there as the insulator grew.", "HSE06": 3.45, "HISS": 3.53, "r²SCAN": 3.6}, {"member": "a dangling bond on Si, backed by two Si and one O, at H120, 0.6 Å into the Si from interface 2, the lower (001) face of Si under Al₂O₃", "note": "At mid-gap HSE06 has the charge −1 when bare, and 0 with the passivant. The stack was built round an H atom at this site, so a larger passivant may have less room than one that was there as the insulator grew. Bare: In charge 0 the atoms ended in different forms in HSE06 and r²SCAN, so part of their difference is one of structure.", "HSE06": 4.07, "HISS": 4.18, "r²SCAN": 4.15}], "agreement": {"margin": 0.05, "all methods": {"on_each_member's_sign": {"agree": 4, "disagree": 0}, "on_each_pair's_order": {"agree": 5, "disagree": 0, "too_close_to_tell": 1}}, "HISS against HSE06": {"on_each_member's_sign": {"agree": 4, "disagree": 0}, "on_each_pair's_order": {"agree": 5, "disagree": 0, "too_close_to_tell": 1}, "mean_difference": 0.0625, "mean_absolute_difference_as_percent_of_the_mean_size": 1.8, "mean_absolute_difference_in_changes_between_members_as_percent_of_their_mean_size": 6.0}, "r²SCAN against HSE06": {"on_each_member's_sign": {"agree": 4, "disagree": 0}, "on_each_pair's_order": {"agree": 5, "disagree": 0, "too_close_to_tell": 1}, "mean_difference": 0.123, "mean_absolute_difference_as_percent_of_the_mean_size": 3.5, "mean_absolute_difference_in_changes_between_members_as_percent_of_their_mean_size": 5.6}}}, {"quantity": "the energy that passivation takes up, in eV, with atoms exchanged with their elements and the Fermi level at mid-gap in Si", "methods_and_checks": ["Plane-wave PAW DFT, with waves that fade out about a cutoff of 510 eV and end at 561, the one k-point (¼, ¼, ¼) and 0.01 eV of Gaussian smearing. The meta-GGA r²SCAN and the screened hybrid HSE06 each relaxed all the atoms, at a fixed lattice. The learned potential PET-MAD proposed the forms. Each defect is in its lowest held charge, and a group such as OH is whole unless a note says otherwise. A layer's band edges are calculated apart, in the same functional on a k-mesh, and lined up by the potential at its inner atoms. They are the bulk material's, and lack a thin layer's confinement, though a monolayer's are those of the lone sheet. A crystal's have r²SCAN's shift from spin–orbit coupling, which nothing else has, and a glass's lie in the tails of its bands. Against 10 measured activation energies of H₂'s reaction with dangling bonds and of the H's loss, with zero-point terms, HSE06 was 0.35 eV off on average (16% of their size). That missed our marks, but beat predicting no change between like cases. The others' mean misses were: HISS 0.36 eV (17%), r²SCAN 0.39 eV (18%). At the Si and Ge of a channel, its barriers counted from H₂ in the gas were on average 0.33 eV too low (21%), and its energies to free an H atom 0.48 eV too high (18%). Some of the measured barriers count from H₂ dissolved in the oxide, which could move that first error by 0.1 eV (6%) either way. Those are all in Si, SiGe, SiC or SiO₂, and no other material's, passivant's or step's energy was checked. r²SCAN's anharmonic X–H stretches were on average 2.6% from 12 measured ones, some of them on free surfaces. That failed our check, as it did no better between like cases than predicting no change. Against 10 measured levels of dangling bonds at Si and SiC under SiO₂, HSE06 was 0.58 eV off on average (28% of the gap). That failed our check, as it did no better between like cases than predicting no change. On Si its +1/0 levels were on average 0.31 eV too low (28%), and its 0/−1 levels 0.13 eV too high (12%). On SiC those of a C adatom over a second-layer C, which may not be the measured centre, were 2.01 eV too high (62%). Against 46 measured levels of main-group defects in bulk crystals, placed in the middle of such stacks' channels, HSE06 gave a value for 43, and was 0.13 eV off on average (7% of the gap). That missed our marks, but beat predicting no change between like cases. Against 24 measured levels of transition metals placed likewise, HSE06 was 0.18 eV off on average (13% of the gap). That passed our check. Against 9 measured levels in insulators, which are less surely assigned, HSE06 gave a value for 7, and was 0.54 eV off on average (8% of the insulator's calculated gap), mostly too low. That missed our marks, but beat predicting no change between like cases. Against 36 measured valence offsets at insulators, HSE06 was 0.73 eV off on average (36% of their size), mostly too low. That missed our marks, but beat predicting no change between like cases. HSE06's isotropic hyperfine couplings were a median of 22% from 9 measured ones. That missed our marks, but beat predicting no change between like cases. For Al₂O₃ on Si(001), the HSE06 barrier for holes from Si into amorphous Al₂O₃, as a mean over its interfaces, is 0.44 eV (14%) under the median of 4 laboratories' measurements, which span 0.8 eV. For Al₂O₃ on Si(001), the HSE06 barrier for electrons from the valence edge of Si into amorphous Al₂O₃, as a mean over its interfaces, is 0.74 eV (22%) under the median of 2 laboratories' measurements. On Al₂O₃ on Si(001): The disorder of so small a cell leaves a built-in field of about 0.7 V/nm in the film, in HSE06, which shifts its levels with depth."], "members": [{"member": "a dangling bond on Si, backed by three Si, at H108, 0.9 Å into the Si from interface 1, the upper (001) face of Si under Al₂O₃", "note": "The stack was built round an H atom at this site, so a larger passivant may have less room than one that was there as the insulator grew. In HSE06 the passivant isn't only a cap, as it also bonds to other atoms: in charge 0, Al127. Such a charge's energies aren't those of one bond. In HSE06's charge −2 the passivant has left the defect's own atoms, and bonds to Si104. With the passivant: In HSE06's charge −2 every held start rebonded, so that the defect left the site at which it was made, or spread into the glass. A level to a charge that stayed includes that rearrangement, which needn't be undone when the carrier returns.", "HSE06": -1.22, "HISS": -1.34, "r²SCAN": -1.33}, {"member": "a dangling bond on Si, backed by three Si, at H126, 0.6 Å into the Si from interface 2, the lower (001) face of Si under Al₂O₃", "note": "The stack was built round an H atom at this site, so a larger passivant may have less room than one that was there as the insulator grew.", "HSE06": -2.73, "HISS": -2.88, "r²SCAN": -2.91}, {"member": "a dangling bond on Si, backed by two Si and one O, at H114, 0.6 Å into the Si from interface 1, the upper (001) face of Si under Al₂O₃", "note": "At mid-gap HSE06 has the charge +1 when bare, and 0 with the passivant. The stack was built round an H atom at this site, so a larger passivant may have less room than one that was there as the insulator grew.", "HSE06": -2.15, "HISS": -2.32, "r²SCAN": -2.31}, {"member": "a dangling bond on Si, backed by two Si and one O, at H120, 0.6 Å into the Si from interface 2, the lower (001) face of Si under Al₂O₃", "note": "At mid-gap HSE06 has the charge −1 when bare, and 0 with the passivant. The stack was built round an H atom at this site, so a larger passivant may have less room than one that was there as the insulator grew. Bare: In charge 0 the atoms ended in different forms in HSE06 and r²SCAN, so part of their difference is one of structure.", "HSE06": -2.76, "HISS": -2.98, "r²SCAN": -2.85}], "agreement": {"margin": 0.05, "all methods": {"on_each_member's_sign": {"agree": 4, "disagree": 0}, "on_each_pair's_order": {"agree": 5, "disagree": 1}}, "HISS against HSE06": {"on_each_member's_sign": {"agree": 4, "disagree": 0}, "on_each_pair's_order": {"agree": 5, "disagree": 0, "too_close_to_tell": 1}, "mean_difference": -0.165, "mean_absolute_difference_as_percent_of_the_mean_size": 7.4, "mean_absolute_difference_in_changes_between_members_as_percent_of_their_mean_size": 6.2}, "r²SCAN against HSE06": {"on_each_member's_sign": {"agree": 4, "disagree": 0}, "on_each_pair's_order": {"agree": 5, "disagree": 0, "too_close_to_tell": 1}, "mean_difference": -0.135, "mean_absolute_difference_as_percent_of_the_mean_size": 6.1, "mean_absolute_difference_in_changes_between_members_as_percent_of_their_mean_size": 6.2}}}]}